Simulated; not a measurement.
{"formula": "Sr3BiP", "space_group": "P2_1/c", "property": "refractive index and optical absorption", "method": {"name": "r²SCAN with spin–orbit coupling, by independent particles, with the shift that would give HSE06's gap without the coupling, and without excitons, local fields or phonons", "program": "dft", "known_error": "In our tests it missed 15 measured gaps of compounds of Tl, Pb or Bi by 0.4 eV on average, mostly too low, and eight refractive indices were 4% too high."}, "notes": ["Each transition is smeared by 0.1 eV, which limits how well an onset is placed.", "The remaining notes are on the crystal's structure and ground state.", "Without spin–orbit coupling, the gap in r²SCAN+rVV10 of a compound of Pb, Bi or Po can be far wider than the real one, as it is in PbTe and Bi₂Te₃.", "With spin–orbit coupling a gap in r²SCAN+rVV10 is usually too narrow, so it needn't be nearer the real one than the gap without."], "caution": "The crystal's structure or ground state is in some doubt; see the notes after the results.", "structure": {"cell": {"a": 9.275, "b": 8.483, "c": 8.976, "beta": 99.44}, "sites": [["Sr", "4e", 0.0485, 0.0004, 0.2171], ["Sr", "4e", 0.2571, 0.6123, 0.078], ["Sr", "4e", 0.3673, 0.2044, 0.9795], ["Bi", "4e", 0.4104, 0.5657, 0.7637], ["P", "4e", 0.0597, 0.2178, 0.5089]], "relaxed_in": "r²SCAN+rVV10", "starting_structure": "a calculated one from the Alexandria database"}, "values": {"refractive_index_at_long_wavelengths": 3.07, "electronic_permittivity": 9.4, "refractive_index_at_589_nm": 3.29, "refractive_index_at_589_nm_by_polarisation": {"at 7° from c": 3.05, "along b": 3.27, "nearly perpendicular to the bc plane": 3.54}, "birefringence_at_long_wavelengths": 0.073, "birefringence_at_589_nm": 0.492, "abbe_number": null, "onset_of_direct_absorption_at_1_per_μm_eV": 1.06, "onset_above_band_gap_eV": 0.35, "onset_of_direct_absorption_at_10_per_μm_eV": 1.5, "direct_absorption_at_589_nm_per_μm": 21, "efficiency_of_an_ideal_solar_cell_0.5_μm_thick_by_direct_absorption_percent": 18.1}, "ground_state": {"method": "r²SCAN+rVV10", "program": "dft", "energy_above_hull_meV_per_atom": 62, "magnetic_order": "none"}, "notes_on_the_results": {"notes": ["Every transition is moved up by 0.11 eV, which without the coupling would make the least direct gap 0.99 eV, as in HSE06. The coupling narrows r²SCAN's least direct gap by 0.15 eV, to 0.73 eV, which the shift makes 0.84 eV. It narrows r²SCAN's band gap by 0.24 eV, and the same change turns the 0.94 eV in HSE06 into 0.71 eV.", "Some polarisation reaches 1 per μm at 1.03 eV, and at 1.18 eV all of them do, a spread of 0.15 eV. The first polarisation lies along b and the last at 19° from a, 90° apart.", "Up to 8 eV, the mean ε₂, smoothed by 0.1 eV, has a peak of 8.7 at 3.0 eV.", "Light of 589 nm lies above the direct gap, so the index there is the real part of a complex one, which we haven't tested and which can change fast with the wavelength. The mean index doesn't rise from 656 nm to 486, where it is 3.39 and 3.09, so it has no Abbe number.", "Sunlight (AM1.5G) offers 60.4 mA/cm² above the band gap of 0.71 eV, of which a film 500 nm thick on a mirror, with no reflection at its front, absorbs 46.4 by direct transitions. With only the radiative loss of a perfect absorber with that gap, a film's efficiency would be 18.1%.", "Without the coupling, by the same functional and shift, absorption would reach 1 per μm at 1.22 eV, which is 0.28 eV above its band gap of 0.94 eV; the spread between polarisations would be 0.32 eV; at 589 nm the absorption would be 26 per μm and the index 3.46; a film's efficiency would be 24.0%.", "The remaining notes are on the crystal's structure and ground state.", "The crystal lies 62 meV per atom above another structure of this formula, one built by analogy with a form of Ca₃BiP, in space group Pnma."]}, "run_times": {"this_property": ["r²SCAN single point (20 atoms, 3×3×3 k-mesh): 32 s on 4 vCPUs (Intel Xeon).", "r²SCAN single point (20 atoms, 60 k-points): 12 s on 16 vCPUs (AMD EPYC).", "r²SCAN single point with band energies, 3 runs (20 atoms, 36 k-points): from 7 s (bands at 10 k-points) to 22 s (bands at 89 k-points) on 16 vCPUs (AMD EPYC), summing to 40 s.", "HSE06 single point with band energies (20 atoms, 3×3×3 k-mesh, bands at 9 k-points): 49 s on 32 vCPUs (Intel Xeon).", "r²SCAN+SOC single point with band energies (20 atoms, 24 k-points, with a search for the band edges over many further k-points): 24 s on 16 vCPUs (AMD EPYC).", "r²SCAN+SOC ground state and band symmetries (20 atoms, 4×4×4 k-mesh): 4.5 min on 16 vCPUs (AMD EPYC).", "r²SCAN+SOC single point with independent-particle optics (20 atoms, 30 k-points, 240-point k-mesh for the optics, 558 bands): 18 min on 16 vCPUs (Intel Xeon).", "r²SCAN single point with independent-particle optics, 2 runs (20 atoms, 279 bands): 55 s (30 k-points, 240-point k-mesh for the optics) and 2.4 min (54 k-points, k·p interpolation between the k-points) on 16 vCPUs.", "Together these used 7.8 vCPU-hours."]}}